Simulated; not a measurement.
{"formula": "Ni3Sn", "space_group": "P6_3/mmc", "property": "phonon-limited electrical resistivity", "method": {"name": "Harmonic phonons and their coupling to the electrons by linear response in PBEsol, with spin–orbit coupling, and then the Boltzmann equation, whose result our own script scales to the converged plasma energy", "program": "dft", "known_error": "In our tests on 16 heavy metals it gave 0.6 to 1.3 times the measured resistivities, and typically 0.85 times."}, "notes": ["The mesh of phonons stands for a supercell 13 Å wide. The electrons' smearing of 0.4 eV, with which the phonons were calculated, can hide a weak charge-density wave. For the sums over the Fermi surface, the phonons and their coupling were interpolated onto a much denser mesh.", "The resistivity that is given without an axis is the inverse of the conductivity's mean over directions, the mean free path is a mean too, and the plasma energy a root mean square.", "In our tests on 19 superconductors, which were without spin–orbit coupling, λ in PBEsol missed the value inferred from experiment by a factor of 1.4 on average.", "It's in PBEsol since we don't run r²SCAN's linear response with spin–orbit coupling."], "caution": "Some of these results are doubtful; see the notes after them.", "structure": {"cell": {"a": 5.245, "c": 4.207}, "sites": [["Ni", "6h", 0.8406, 0.6812, 0.25], ["Sn", "2c", "1/3", "2/3", 0.25]], "relaxed_in": "r²SCAN", "starting_structure": "a measured one from the Crystallography Open Database"}, "values": {"resistivity_300K_microohm_cm": 11, "resistivity_by_axis_300K_microohm_cm": {"a": 17, "c": 6.7}, "resistivity_rise_300K_percent_per_K": 0.37, "resistivity_77K_microohm_cm": 1.6, "resistivity_of_8nm_wire_along_best_of_three_axes_300K_microohm_cm": 13, "current_weighted_mean_free_path_300K_nm": 13, "drude_lifetime_300K_fs": 28, "electronic_thermal_conductivity_by_wiedemann_franz_300K_W_per_m_K": 66, "plasma_energy_eV": 4.0, "plasma_energy_by_axis_eV": {"a": 3.2, "c": 5.1}, "root_mean_square_fermi_speed_1e6_m_per_s": 0.37, "states_of_both_spins_at_fermi_level_per_eV_per_atom": 0.54, "electron_phonon_coupling_lambda": 0.15, "transport_electron_phonon_coupling": 0.16, "phonon_energy_below_which_half_of_the_transport_coupling_lies_meV": 19, "phonon_energy_below_which_half_of_the_resistivity_at_77K_lies_meV": 17}, "measured": ["Measured: resistivity 6.5 μΩ cm (single crystal, 300 K, resistivity with current along c)."], "ground_state": {"method": "r²SCAN", "program": "dft", "energy_above_hull_meV_per_atom": 8, "magnetic_order": "none"}, "notes_on_the_results": {"notes": ["The values aren't for the structure given, but for the one to which it relaxes again in PBEsol without spin–orbit coupling, where its volume is 0.9% smaller.", "In μΩ cm, the resistivity is 1207 times the transport coupling, λ_tr, over the square of the plasma energy in eV, times 0.95 for how fully 300 K excites the phonons, and times 0.98 for the rest: the current favours the states that scatter least, and the bands change within kT of the Fermi level. The rise with temperature and the value at 77 K are by Ziman's formula, which at 77 K lay 10 to 80% above the full Boltzmann equation in our tests.", "The wire is a square one along c, the best of three directions at right angles, whose walls scatter every electron diffusely. Wires in other directions may differ: in our two tests on cubic metals, they gave up to 7% more in NiAl, and about twice as much in ReO₃.", "The mean free path isn't scaled to the converged plasma energy, and its convergence with the mesh for the Fermi surface wasn't checked. With an eighth of the points on the mesh for the Fermi surface, the resistivity comes out 4% higher, and changes by up to 4% along single directions, and the wire's differs by 2%. The full mesh's density of states is within 3% of the converged one. The phonons' own mesh wasn't refined. The phonons were calculated directly at none of the wavevectors that would double the primitive cell, so an instability there could be missed."]}, "run_times": {"this_property": ["PBEsol single point, 2 runs (8 atoms): 5 s (150 k-points) and 10 s (1,200 k-points) on 4 vCPUs (AMD EPYC).", "PBEsol relaxation (8 atoms, 441 k-points, 5 steps): 11 s on 4 vCPUs (AMD EPYC).", "PBEsol+SOC DFPT electron–phonon coupling with its ground state, Boltzmann resistivity and Eliashberg equations (8 atoms, 9×9×9 k-mesh, 3×3×3 q-mesh, 20×20×20 fine k- and q-mesh): 51 min on 60 vCPUs (Intel Xeon).", "Together these used 51 vCPU-hours."]}}